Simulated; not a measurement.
{"formula": "AgFeCl3", "space_group": "C2/m", "property": "refractive index and optical absorption", "method": {"name": "r²SCAN+U+rVV10 by independent particles, moved to HSE06's gap, without excitons, local fields, phonons or spin–orbit coupling", "program": "dft", "known_error": "We have no test on magnets, and in our tests on 54 other crystals with direct gaps over 1.2 eV, it missed the refractive index measured below the gap by 3% on average."}, "notes": ["In a magnet one shift for all transitions is crude, and those within an ion's own shell, which colour many such crystals, are missing. Local fields would lower the index and the absorption most for light polarised perpendicular to its layers. In our tests on four layered semiconductors, that index less the one within the layers was 0.2 to 0.6 too high, so a large birefringence may be half the real one, and a small one many times too small or of the wrong sign.", "The onsets share the error of HSE06's gap. In our tests on 44 magnetic insulators of 3d metals, HSE06 missed the measured gap, mostly an edge of absorption, by 0.7 eV on average, and was usually too wide.", "The remaining notes are on the crystal's structure and ground state.", "In our tests on five chlorides and bromides, the gap in r²SCAN with a U was up to 1.5 eV too narrow.", "r²SCAN+U+rVV10 can choose the wrong magnetic order, or give one to a crystal that really has none."], "caution": "The crystal's structure or ground state is in some doubt; see the notes after the results.", "values": {"refractive_index_at_long_wavelengths": 2.0, "electronic_permittivity": 3.99, "refractive_index_at_589_nm": 2.05, "refractive_index_at_589_nm_by_polarisation": {"at 34° from c": 1.99, "along b": 2.04, "at 41° from a": 2.12}, "birefringence_at_long_wavelengths": 0.114, "birefringence_at_589_nm": 0.133, "abbe_number": 24, "onset_of_direct_absorption_at_1_per_μm_eV": 3.78, "onset_above_band_gap_eV": 0.3, "onset_of_direct_absorption_at_10_per_μm_eV": 4.11, "direct_absorption_at_589_nm_per_μm": 0, "efficiency_of_an_ideal_solar_cell_0.5_μm_thick_by_direct_absorption_percent": 0.7}, "structure": {"cell": {"a": 13.072, "b": 3.713, "c": 8.723, "beta": 96.84}, "sites": [["Ag", "4i", 0.0995, 0, 0.4346], ["Fe", "4i", 0.3174, 0, 0.1577], ["Cl", "4i", 0.1425, 0, 0.0214], ["Cl", "4i", 0.2357, 0, 0.6695], ["Cl", "4i", 0.4888, 0, 0.2869]], "relaxed_in": "r²SCAN+U+rVV10 (U = 2.5 eV on Fe)", "starting_structure": "a calculated one from the Alexandria database"}, "ground_state": {"method": "r²SCAN+U+rVV10", "program": "dft", "energy_above_hull_meV_per_atom": 20, "magnetic_order": "antiferromagnetic"}, "notes_on_the_results": {"notes": ["Every transition is moved up by 0.48 eV, which makes the least direct gap 3.49 eV, as in HSE06. That is also its band gap, to within 0.02 eV.", "The transition across r²SCAN+U+rVV10's least direct gap is weak: its Kane energy 2|p|²/m is 0.01 eV, as a mean over polarisations. The first transition at that point whose mean Kane energy is 1 eV or more lies 2.58 eV higher.", "Some polarisation reaches 1 per μm at 3.57 eV, and at 4.05 eV all of them do, a spread of 0.47 eV. The first polarisation lies at 46° from a and the last at 29° from c, 79° apart.", "Up to 10 eV, the mean ε₂, smoothed by 0.1 eV, has a peak of 5.2 at 8.1 eV.", "The remaining notes are on the crystal's structure and ground state.", "The crystal's relaxation moved far from the starting structure.", "The crystal's relaxation began in space group P-1 with 10 atoms in the primitive cell, and ended within 0.03 Å of the higher symmetry of space group C2/m."]}, "run_times": {"this_property": ["HSE06 single point with band energies, 2 runs (20 atoms, 20 k-points, bands at 9 k-points, spin-polarised): 75 s to 2.0 min each on 16 vCPUs.", "PBEsol+U single point, 2 runs (20 atoms, 8 k-points, spin-polarised): 32 to 40 s each on 4 vCPUs (Intel Xeon).", "PBEsol+U search for the lowest filling of the orbitals (20 atoms, 8 k-points, spin-polarised, light settings): 2.4 min on 4 vCPUs (Intel Xeon).", "r²SCAN+U+rVV10 single point with independent-particle optics (20 atoms, 108 k-points, 54-point k-mesh for the optics, 212 bands, k·p interpolation between the k-points, spin-polarised): 61 s on 16 vCPUs (AMD EPYC).", "r²SCAN+U+rVV10 single point with independent-particle optics (20 atoms, 108 k-points, 1 k-point for the optics, 57 empty bands, spin-polarised): 71 s on 16 vCPUs (AMD EPYC).", "Together these used 1.7 vCPU-hours."]}}